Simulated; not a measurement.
{"formula": "La3YSb2", "space_group": "Ibam", "property": "orbital make-up of the electronic states", "method": {"name": "r²SCAN+rVV10, with Löwdin's projections of the states", "program": "our DFT code", "known_error": "In our tests on 61 crystals, our DFT code and VASP agreed within 0.05 eV on a centre and 1 point on a share nine times in ten, but another choice of orbitals often changes a share by 10 to 60% of itself, and typically moves a centre by 0.1 eV, or by 0.3 for an early metal's d and 0.7 for a metal's p."}, "notes": ["Our DFT code projects the states on free atoms' orbitals, made orthogonal by Löwdin's method, and our own script averages over energy, so counts and shares are approximate.", "A shell's centre is the mean energy of the middle 80% of its filled states, over all its element's atoms, and its marks are the means around their 10% and 90% points. Its count includes its share of the bonds, so a formally empty shell has one too.", "Energies are from the Fermi level, and states are counted down to −12 eV, or −17 for La 5d, Y 4d, Sb 5s and Sb 5p. A shell may have gaps between its marks, so its centre is a mean and needn't be a level. Weight in a distant band can pull a mark far out, and the centre too.", "Densities of states are of both spins, and are converged to about 5%, except beside narrow peaks and in dips. Those at the Fermi level are averaged over about 0.1 eV, so beside a steep edge they take in its tail.", "The rest of the states lies in shells that aren't named, such as most elements' outer s, or in no orbital, as between the atoms. Most metals' empty p shells aren't projected on, so their neighbours' counts and shares take in part of that weight.", "The d shells of La and Y are wide enough to take in part of the neighbours' states, so their weight in the filled states and at the Fermi level can be too high.", "The f shell of La is empty in the free atom, so its count is mixed in from other states, and its weight in the filled states and at the Fermi level depends much on the projection.", "These states are calculated without spin–orbit coupling, which would split Sb 5p."], "caution": "The crystal's structure or ground state is in some doubt; see the notes after the results.", "structure": {"cell": {"a": 6.55, "b": 18.087, "c": 6.486}, "sites": [["La", "4a", 0, 0, 0.25], ["La", "8j", 0.2483, 0.1798, 0], ["Y", "4b", 0.5, 0, 0.25], ["Sb", "8j", 0.241, 0.3668, 0]], "relaxed_in": "r²SCAN+rVV10", "starting_structure": "a calculated one from the Alexandria database"}, "values": {"filled_shells": {"La 5d": {"electrons_per_atom": 2.2, "centre_eV": -1.7, "lower_mark_eV": null, "upper_mark_eV": -0.3}, "La 4f": {"electrons_per_atom": 0.1, "centre_eV": -1.41, "lower_mark_eV": -3.8, "upper_mark_eV": -0.2}, "Y 4d": {"electrons_per_atom": 2.1, "centre_eV": -1.37, "lower_mark_eV": -4.7, "upper_mark_eV": -0.3}, "Sb 5s": {"electrons_per_atom": 1.5, "centre_eV": -9.43, "lower_mark_eV": -9.7, "upper_mark_eV": -9.0}, "Sb 5p": {"electrons_per_atom": 3.7, "centre_eV": -2.76, "lower_mark_eV": -3.7, "upper_mark_eV": -1.8}}, "states_at_the_fermi_level_per_eV_per_atom": 0.58, "mean_states_per_eV_per_atom_in_ranges_from_the_fermi_level": {"−1.5 to 0 eV": 0.67, "−0.3 to 0 eV": 0.57, "0 to 0.3 eV": 0.87, "0 to 1.5 eV": 1.17}, "shares_at_the_fermi_level_percent": {"La 5d": 65, "Y 4d": 17, "La 4f": 5, "Sb 5p": 5, "the rest": 8}, "states_at_the_fermi_level_per_eV_per_atom_of_its_element": {"La 5d": 0.75, "La 4f": 0.058, "Y 4d": 0.58, "Sb 5s": 0.007, "Sb 5p": 0.085}}, "ground_state": {"method": "r²SCAN+rVV10", "program": "our DFT code", "energy_above_hull_meV_per_atom": 30, "magnetic_order": "ferromagnetic", "kind_of_order_is_decided_in_this_method": false}, "notes_on_the_results": {"notes": ["Part of La 5d lies far down, among the s bands, which pull its lower mark down to −5.4 eV, so that isn't given as a value.", "Within 1.5 eV of the Fermi level the density of states, per eV and atom and averaged over about 0.1 eV, is highest (2.77) at the upper end of that range. Within 1.5 eV of the Fermi level it is lowest (0.083) at the lower end of that range.", "The remaining notes are on the crystal's structure and ground state.", "The magnetic order is undecided, since the lowest states are too close to rank with confidence. DFT often gives a metal weak moments that the real one lacks, so this one's may not be real."]}, "run_times": {"this_property": ["Our DFT code, r²SCAN+rVV10 single point with density of states (12 atoms, 6×6×6 k-mesh, 11×11×11 k-mesh for the density of states, spin-polarised): 4.8 min on 16 vCPUs (Intel Xeon)."]}}